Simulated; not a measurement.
{"formula": "Lu2Si2O7", "space_group": "P2_1/c", "property": "lattice thermal conductivity", "of": {"temperature_K": 300}, "method": {"name": "the phonons' Boltzmann equation with three-phonon, four-phonon and isotope scattering, and wave-like tunnelling between branches, on forces from r²SCAN", "program": "The DFT code, phono3py 4.13 and FourPhonon 1.3, with our own scripts for the force constants", "known_error": "In our test of r²SCAN near 300 K on 44 crystals that are bonded in three dimensions, it lay typically 13% above single crystals' measured values and 50% above polycrystals', and one in ten was off by a factor of 2."}, "notes": ["The crystal is taken as perfectly ordered, and any mixing of its elements on one kind of site, as in a solid solution, would usually lower the conductivity, and greatly if their masses differ widely.", "The conductivity is a mean over directions, for the perfect lattice as it is at 0 K, whether or not that survives to this temperature.", "The force constants were fitted to the forces in 70 randomly displaced supercells, with Born charges found by perturbation theory with r²SCAN.", "The strongest bonds set the cubic forces' share, which says little of a loosely held atom.", "The carriers' medians are weighted by the heat that each mode carries, and that of the free path needn't be the product of the other two. These medians follow whichever modes still carry the heat, so more scattering can raise them.", "Branches are counted from the lowest at each wavevector.", "The phonons' mesh has 315 wavevectors, and a listed mode's share of the heat is that of all its equivalent wavevectors together. The modes nearest Γ also stand for the longer waves that the mesh misses, so their shares, and those of the lowest frequencies, depend on the mesh.", "Tunnelling between branches is in the conductivity, and is left out of the shares of the heat and of the medians.", "Wavevectors q are in the reciprocal axes of the conventional cell.", "The remaining notes are on the crystal's structure and ground state.", "The gap in r²SCAN is typically 20 to 30% too narrow, by our tests."], "caution": "Some of these results are doubtful; see the notes after them.", "structure": {"cell": {"a": 4.703, "b": 10.629, "c": 5.492, "beta": 96.25}, "sites": [["Lu", "4e", 0.3912, 0.1512, 0.5925], ["Si", "4e", 0.1396, 0.613, 0.3534], ["O", "2a", 0, 0, 0], ["O", "4e", 0.1198, 0.2045, 0.2567], ["O", "4e", 0.2958, 0.5504, 0.1301], ["O", "4e", 0.3779, 0.684, 0.5412]], "relaxed_in": "r²SCAN", "starting_structure": "a calculated one from the Open Quantum Materials Database"}, "values": {"conductivity_W_per_m_K": 6.8, "conductivity_by_axis_W_per_m_K": {"a": 7.0, "b": 6.2, "c": 7.1}, "principal_conductivities_W_per_m_K": [6.1, 6.2, 8.1], "isotopically_pure_conductivity_W_per_m_K": 6.8, "conductivity_in_100_nm_grains_W_per_m_K": 4.0, "conductivity_by_axis_within_one_100_nm_grain_W_per_m_K": {"a": 4.1, "b": 3.6, "c": 4.1}, "frequency_below_which_heat_is_carried_in_100_nm_grains_cm-1": {"50%": 73, "90%": 221}, "percent_of_heat_by_the_lowest_three_branches_in_100_nm_grains": 54, "lattice_thermal_diffusivity_mm2_per_s": 3.0, "isochoric_heat_capacity_MJ_per_m3_K": 2.29, "heat_carriers": {"median_free_path_nm": 66, "median_speed_km_per_s": 2.9, "median_lifetime_ps": 21, "percent_of_heat_capacity_that_carries_half_the_heat": 0.59}, "frequency_below_which_heat_is_carried_cm-1": {"50%": 52, "90%": 142}, "percent_of_heat_by_frequency_cm-1": {"0 to 50": 46, "50 to 100": 36, "100 to 150": 8, "150 to 200": 3, "200 to 250": 1, "250 to 300": 1, "over 300": 5}, "percent_of_heat_by_branch": {"1": 31, "2": 22, "3": 18, "4": 5, "5": 3, "6": 3, "7 to 66": 17}, "modes_that_carry_the_most_heat": [{"branch": 1, "at": "q = (0, 1/5, 0)", "equivalent_wavevectors": 2, "frequency_cm-1": 18, "speed_km_per_s": 2.7, "lifetime_ps": 260, "percent_of_heat": 3.8}, {"branch": 3, "at": "q = (1/9, 0, 0)", "equivalent_wavevectors": 2, "frequency_cm-1": 45, "speed_km_per_s": 5.5, "lifetime_ps": 44, "percent_of_heat": 3.7}, {"branch": 1, "at": "q = (1/9, 1/5, 0)", "equivalent_wavevectors": 4, "frequency_cm-1": 30, "speed_km_per_s": 2.8, "lifetime_ps": 95, "percent_of_heat": 3.4}, {"branch": 1, "at": "q = (1/9, 1/5, −1/7)", "equivalent_wavevectors": 4, "frequency_cm-1": 35, "speed_km_per_s": 3.2, "lifetime_ps": 64, "percent_of_heat": 3.0}, {"branch": 2, "at": "q = (1/9, 1/5, 0)", "equivalent_wavevectors": 4, "frequency_cm-1": 38, "speed_km_per_s": 4.2, "lifetime_ps": 38, "percent_of_heat": 3.0}, {"branch": 3, "at": "q = (0, 1/5, 0)", "equivalent_wavevectors": 2, "frequency_cm-1": 40, "speed_km_per_s": 6.0, "lifetime_ps": 38, "percent_of_heat": 2.8}, {"branch": 3, "at": "q = (0, 0, 1/7)", "equivalent_wavevectors": 2, "frequency_cm-1": 52, "speed_km_per_s": 5.9, "lifetime_ps": 24, "percent_of_heat": 2.6}, {"branch": 1, "at": "q = (0, 0, 1/7)", "equivalent_wavevectors": 2, "frequency_cm-1": 29, "speed_km_per_s": 3.4, "lifetime_ps": 72, "percent_of_heat": 2.6}], "heat_capacity_weighted_anharmonic_linewidth_percent_of_frequency": 1.6, "cubic_forces_at_classical_thermal_displacements_percent_of_harmonic": 13, "four_phonon_percent_of_heat_carrying_phonons_scattering": 8, "tunnelling_percent_of_conductivity": 4}, "measured": ["Measured on Lu2Si2O7 (C2/m): thermal conductivity 4.4 W/(m K) (295 K).", "Measured on Lu2Si2O7 (C2/m): thermal conductivity 8.7 W/(m K) (polycrystal, 295 K, steady-state thermoreflectance)."], "ground_state": {"method": "r²SCAN", "program": "dft", "energy_above_hull_meV_per_atom": 0, "magnetic_order": "none"}, "notes_on_the_results": {"notes": ["The direction of the lowest principal value lies 40° from a.", "The conductivity would be 10% higher without four-phonon scattering, and unchanged in the relaxation-time approximation.", "Our own correction for the longest sound waves, which phono3py's mesh samples poorly, gives 17% of the conductivity.", "The grains' walls are taken to scatter every phonon. The conductivity in grains includes 0.27 W/(m K) of tunnelling, which was calculated again with the walls' scattering added to the modes' widths. The values by axis within one grain include tunnelling.", "Tunnelling isn't calculated again for the mean values without four-phonon scattering and with one isotope of each element, but is held at 0.27 W/(m K).", "By the fitted force constants, the lowest optical mode at Γ is 56 cm⁻¹, with 80% of its kinetic energy on Lu and 13% on O; and the lowest mode of the waves that double the cell, at q = (0, 1/2, 0), is 40 cm⁻¹, with 74% of its kinetic energy on Lu and 17% on O. Under 40 cm⁻¹ the fit can be off by tens of cm⁻¹, and can hide a weak instability. A mode can be low because its atoms are heavy, so these shares needn't show which atom is held most loosely.", "A separate calculation of its harmonic spectrum, by frozen waves, found no imaginary mode at its own wavevectors."]}, "run_times": {"this_property": ["Drawing of randomly displaced supercells: 2 s on 4 vCPUs (AMD EPYC).", "r²SCAN single point, 74 runs: from 11 s (66 atoms, 6 k-points) to 41 s (110 atoms, 2×2×2 k-mesh) on 16 vCPUs (AMD EPYC), summing to 23 min.", "r²SCAN DFPT permittivity and Born charges with their ground state (22 atoms, 40 k-points, further k-points of its own for the field's response): 20 s on 16 vCPUs (AMD EPYC).", "phono3py and FourPhonon, phonon Boltzmann transport with three-phonon scattering and randomly sampled four-phonon processes, after a fit of force constants to given forces (22 atoms, 315 three-phonon q-points): 6.1 min on 16 vCPUs (AMD EPYC).", "Together these used 7.8 vCPU-hours."]}}